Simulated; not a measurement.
{"formula": "Cd4TeSe3", "space_group": "R3m", "property": "self-trapping of a carrier as a small polaron", "of": {"carrier": "hole"}, "method": {"name": "r²SCAN+rVV10 supercell at one k-point, searched from several distortions in PBEsol, with the carrier's self-interaction avoided by taking its energy from an orbital of the distorted, neutral cell and its forces from a run with a twentieth of it", "program": "VASP 6.6.1, with our DFT code for the permittivities", "known_error": "In 34 cases in oxides and halides, of which only three were free holes, it agreed with measurement on whether a carrier traps itself."}, "notes": ["Only a few of the crystal's bonds and sites were distorted, so a trap elsewhere isn't ruled out.", "The values leave out spin–orbit coupling.", "The remaining notes are on the crystal's structure and ground state.", "The ground state's two gaps alone don't show whether spin–orbit coupling has inverted the bands.", "With spin–orbit coupling a gap in r²SCAN+rVV10 is usually too narrow, unless the bands are inverted, so it needn't be nearer the real one than the gap without."], "caution": "Some of these results are doubtful; see the notes after them.", "values": {"trapping_energy_eV": 0.0}, "structure": {"cell": {"a": 4.388, "c": 42.991}, "sites": [["Cd", "3a", 0, 0, 0], ["Cd", "3a", 0, 0, 0.2419], ["Cd", "3a", 0, 0, 0.4943], ["Cd", "3a", 0, 0, 0.747], ["Te", "3a", 0, 0, 0.3074], ["Se", "3a", 0, 0, 0.0612], ["Se", "3a", 0, 0, 0.5559], ["Se", "3a", 0, 0, 0.8085]], "relaxed_in": "r²SCAN+rVV10", "starting_structure": "a calculated one from the Alexandria database"}, "ground_state": {"method": "r²SCAN+rVV10", "program": "our DFT code", "energy_above_hull_meV_per_atom": 14, "magnetic_order": "none"}, "notes_on_the_results": {"notes": ["The supercell has 56 atoms, and its images lie 11.6 Å apart. In that cell, at one mean-value k-point, away from Γ, VASP relaxed six starting distortions with PBEsol, in which none bound the hole, and then the likeliest of them with r²SCAN+rVV10. In r²SCAN+rVV10, at that k-point, the undistorted cell's highest filled orbital is 74% on Te, 19% on Cd and 7% on Se, counting only what lies within spheres about the atoms.", "No self-trapped hole was found. From the likeliest starting structure it spread too far to count as localised in both functionals, even when the forces that it exerts on the atoms were artificially increased. So the trapping energy is given as 0. A large polaron, wider than the cell, isn't ruled out.", "A starting distortion around a single atom was calculated for Te and Se, and for no other element. The valence-band top is mixed with Cd's 4d levels, which r²SCAN+rVV10 puts too high. That favours a free hole, so a hole that would trap itself may have been missed.", "The remaining notes are on the crystal's structure and ground state.", "Another structure of this formula, one from the Materials Project in space group Pmm2, lies 6 meV per atom below the crystal.", "In r²SCAN+rVV10, a gap as narrow as this crystal's is often half the real one, or less."]}, "run_times": {"this_property": ["Our DFT code, r²SCAN single point, 2 runs (8 atoms): 10 s (49 k-points) and 12 s (196 k-points) on 4 vCPUs (AMD EPYC).", "Our DFT code, r²SCAN single point with band energies, 2 runs (8 atoms, 98 k-points): 12 s (bands at 3 k-points) and 22 s (bands at 59 k-points) on 4 vCPUs (AMD EPYC).", "Our DFT code, r²SCAN DFPT permittivity and Born charges with their ground state (8 atoms, 49 k-points): 7.3 min on 4 vCPUs (AMD EPYC).", "Our DFT code, r²SCAN DFPT Γ-point phonons with their ground state (8 atoms, 49 k-points): 9.7 min on 16 vCPUs (AMD EPYC)."]}}